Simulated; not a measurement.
{"formula": "Ba3MgSn2O9", "space_group": "P-3m1", "property": "electric field gradients and quadrupole couplings", "method": {"name": "r²SCAN", "program": "dft", "known_error": "In our tests on 74 crystals, none a known magnet or with a U, 83 quadrupole couplings lay typically 10% from the measured ones, but small ones can be far off, and in four salts with nearly degenerate d orbitals Fe's Mössbauer splittings were mostly 1.6 to 3 times too large."}, "notes": ["The gradients are for atoms at rest. Vzz is the tensor's principal value of largest size. A coupling is the size of eQVzz/h, for the isotope's tabulated quadrupole moment Q (Stone, IAEA, INDC(NDS)-0833, 2021). A site's number counts its element's sites in the structure's order.", "Spin–orbit coupling is left out, which can move the gradients at and beside Sn. In our tests it moved some heavy elements' by next to nothing, and Bi's in Bi₂Se₃ by over half.", "The gradients are those of the magnetic state, whose order, uneven filling of the orbitals or slight distortion can give a site a gradient or an asymmetry that the structure's symmetry forbids. Where it makes a site's atoms differ, the largest is given. An NQR line leaves out the hyperfine field of that order, which would split it.", "The remaining notes are on the crystal's structure and ground state.", "r²SCAN can give a metal moments that are too large, or that the real one lacks, and can choose the wrong order."], "caution": "Some of these results are doubtful; see the notes after them.", "values": {"sites": {"Ba1": {"Vzz_1e21_V_per_m2": -0.45, "asymmetry": 0.0, "isotope": "137Ba", "quadrupole_coupling_size_MHz": 2.57, "highest_NQR_line_MHz": 1.28}, "Ba2": {"Vzz_1e21_V_per_m2": 0.64, "asymmetry": 0.0, "isotope": "137Ba", "quadrupole_coupling_size_MHz": 3.64, "highest_NQR_line_MHz": 1.82}, "Mg": {"Vzz_1e21_V_per_m2": -0.13, "asymmetry": 0.0, "Vzz_axis": "along c", "isotope": "25Mg", "quadrupole_coupling_size_MHz": 0.615, "highest_NQR_line_MHz": 0.184}, "Sn": {"Vzz_1e21_V_per_m2": -0.25, "asymmetry": 0.0}, "O1": {"Vzz_1e21_V_per_m2": 8.81, "asymmetry": 0.03, "isotope": "17O", "quadrupole_coupling_size_MHz": 5.45, "highest_NQR_line_MHz": 1.64}, "O2": {"Vzz_1e21_V_per_m2": 3.86, "asymmetry": 0.19, "isotope": "17O", "quadrupole_coupling_size_MHz": 2.39, "highest_NQR_line_MHz": 0.711}}}, "structure": {"cell": {"a": 5.816, "c": 7.243}, "sites": [["Ba", "1a", 0, 0, 0], ["Ba", "2d", "1/3", "2/3", 0.3402], ["Mg", "1b", 0, 0, 0.5], ["Sn", "2d", "1/3", "2/3", 0.835], ["O", "3e", 0.5, 0, 0], ["O", "6i", 0.168, 0.832, 0.669]], "relaxed_in": "r²SCAN", "starting_structure": "a calculated one from the Alexandria database"}, "ground_state": {"method": "r²SCAN", "program": "dft", "energy_above_hull_meV_per_atom": 110, "magnetic_order": "ferromagnetic", "kind_of_order_is_decided_in_this_method": false}, "notes_on_the_results": {"notes": ["At Ba1, Ba2, Sn, O1 and O2, a coarser mesh of k-points may change the gradient by up to a quarter, or by 0.04 × 10²¹ V/m² where it is small.", "The remaining notes are on the crystal's structure and ground state.", "The magnetic order is undecided, since the lowest states are too close to rank with confidence.", "The ground state's Fermi level lies about 0.4 eV below a gap of about 3.0 eV, with 2 holes between them for every 15 atoms. The crystal's carriers and moments are those of holes in its anions' p bands. A functional without exact exchange spreads such holes too far, and so can a hybrid on the same symmetric structure. A real crystal would probably trap them, on single anions or in bonds between two, and not be a magnetic metal."]}, "run_times": {"this_property": ["r²SCAN single point with electric field gradients, 2 runs (15 atoms, spin-polarised): 27 s (525 k-points) and 39 s (972 k-points) on 16 vCPUs."]}}